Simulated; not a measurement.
{"formula": "AgAlGe2O6", "space_group": "C2/c", "property": "lattice thermal conductivity", "of": {"temperature_K": 300}, "method": {"name": "the phonons' Boltzmann equation with three-phonon, four-phonon and isotope scattering, and wave-like tunnelling between branches, on forces from r²SCAN", "program": "The DFT code, phono3py 4.13 and FourPhonon 1.3, with our own scripts for the force constants", "known_error": "In our test of r²SCAN near 300 K on 7 crystals with such strongly damped phonons, it was typically a factor of 1.4 from the measured value, and mostly too low."}, "notes": ["The crystal is taken as perfectly ordered, and any mixing of its elements on one kind of site, as in a solid solution, would usually lower the conductivity, and greatly if their masses differ widely.", "The conductivity is a mean over directions, for the perfect lattice as it is at 0 K, whether or not that survives to this temperature.", "The force constants were fitted to the forces in 70 randomly displaced supercells, with Born charges found by perturbation theory with r²SCAN.", "The strongest bonds set the cubic forces' share, which says little of a loosely held atom.", "The carriers' medians are weighted by the heat that each mode carries, and that of the free path needn't be the product of the other two. These medians follow whichever modes still carry the heat, so more scattering can raise them.", "Branches are counted from the lowest at each wavevector.", "The phonons' mesh has 450 wavevectors, and a listed mode's share of the heat is that of all its equivalent wavevectors together. The modes nearest Γ also stand for the longer waves that the mesh misses, so their shares, and those of the lowest frequencies, depend on the mesh. The four-phonon rates are sampled at random, so the lifetime and share of a mode that is scattered mostly that way can be far off.", "Tunnelling between branches is in the conductivity, and is left out of the shares of the heat and of the medians.", "Wavevectors q are in the reciprocal axes of the conventional cell.", "The remaining notes are on the crystal's structure and ground state.", "r²SCAN puts Cu's and Ag's filled d levels too high, so such a compound's gap is typically 0.8 to 1.5 eV too narrow, and can close."], "caution": "Some of these results are doubtful; see the notes after them.", "structure": {"cell": {"a": 9.997, "b": 10.932, "c": 5.432, "beta": 112.04}, "sites": [["Ag", "4e", 0, 0.0978, 0.25], ["Al", "4e", 0, 0.7855, 0.25], ["Ge", "8f", 0.1907, 0.417, 0.1875], ["O", "8f", 0.0928, 0.2894, 0.045], ["O", "8f", 0.1233, 0.1125, 0.6932], ["O", "8f", 0.1537, 0.4577, 0.4688]], "relaxed_in": "r²SCAN", "starting_structure": "a calculated one from the Alexandria database"}, "values": {"conductivity_W_per_m_K": 1.6, "conductivity_by_axis_W_per_m_K": {"a": 1.6, "b": 1.2, "c": 1.8}, "principal_conductivities_W_per_m_K": [1.2, 1.4, 2.2], "isotopically_pure_conductivity_W_per_m_K": 1.6, "conductivity_in_100_nm_grains_W_per_m_K": 1.5, "conductivity_by_axis_within_one_100_nm_grain_W_per_m_K": {"a": 1.4, "b": 1.1, "c": 1.6}, "frequency_below_which_heat_is_carried_in_100_nm_grains_cm-1": {"50%": 106, "90%": 321}, "percent_of_heat_by_the_lowest_three_branches_in_100_nm_grains": 29, "lattice_thermal_diffusivity_mm2_per_s": 0.74, "isochoric_heat_capacity_MJ_per_m3_K": 2.19, "heat_carriers": {"median_free_path_nm": 2.2, "median_speed_km_per_s": 1.9, "median_lifetime_ps": 1.2, "percent_of_heat_capacity_that_carries_half_the_heat": 4.8}, "frequency_below_which_heat_is_carried_cm-1": {"50%": 85, "90%": 297}, "percent_of_heat_by_frequency_cm-1": {"0 to 50": 39, "50 to 100": 15, "100 to 150": 13, "150 to 200": 12, "200 to 250": 5, "250 to 300": 5, "300 to 350": 2, "350 to 400": 2, "400 to 450": 1, "450 to 500": 1, "over 500": 4}, "percent_of_heat_by_branch": {"1": 13, "2": 14, "3": 9, "4": 6, "5": 2, "6": 2, "7 to 60": 55}, "modes_that_carry_the_most_heat": [{"branch": 4, "at": "q = (0, 0, 1/9)", "equivalent_wavevectors": 2, "frequency_cm-1": 43, "speed_km_per_s": 5.5, "lifetime_ps": 8.8, "percent_of_heat": 3.0}, {"branch": 3, "at": "q = (1/5, 0, 0)", "equivalent_wavevectors": 2, "frequency_cm-1": 33, "speed_km_per_s": 4.8, "lifetime_ps": 11, "percent_of_heat": 2.7}, {"branch": 1, "at": "q = (1/5, 1/5, 0)", "equivalent_wavevectors": 4, "frequency_cm-1": 19, "speed_km_per_s": 2.1, "lifetime_ps": 29, "percent_of_heat": 2.4}, {"branch": 2, "at": "q = (0, 1/5, 0)", "equivalent_wavevectors": 2, "frequency_cm-1": 18, "speed_km_per_s": 2.7, "lifetime_ps": 30, "percent_of_heat": 2.0}, {"branch": 1, "at": "q = (1/5, 0, 0)", "equivalent_wavevectors": 2, "frequency_cm-1": 18, "speed_km_per_s": 2.4, "lifetime_ps": 28, "percent_of_heat": 1.8}, {"branch": 2, "at": "q = (1/5, 0, 0)", "equivalent_wavevectors": 2, "frequency_cm-1": 21, "speed_km_per_s": 2.8, "lifetime_ps": 19, "percent_of_heat": 1.7}, {"branch": 2, "at": "q = (0, 0, 1/9)", "equivalent_wavevectors": 2, "frequency_cm-1": 18, "speed_km_per_s": 2.2, "lifetime_ps": 33, "percent_of_heat": 1.7}, {"branch": 2, "at": "q = (1/5, 0, −1/9)", "equivalent_wavevectors": 2, "frequency_cm-1": 20, "speed_km_per_s": 2.5, "lifetime_ps": 24, "percent_of_heat": 1.7}], "heat_capacity_weighted_anharmonic_linewidth_percent_of_frequency": 4.3, "cubic_forces_at_classical_thermal_displacements_percent_of_harmonic": 15, "four_phonon_percent_of_heat_carrying_phonons_scattering": 20, "tunnelling_percent_of_conductivity": 30}, "ground_state": {"method": "r²SCAN", "program": "dft", "energy_above_hull_meV_per_atom": 75, "magnetic_order": "none"}, "notes_on_the_results": {"notes": ["The direction of the lowest principal value lies along b.", "The conductivity would be 20% higher without four-phonon scattering, and unchanged in the relaxation-time approximation.", "Our own correction for the longest sound waves, which phono3py's mesh samples poorly, gives 8% of the conductivity.", "The grains' walls are taken to scatter every phonon. The conductivity in grains includes 0.48 W/(m K) of tunnelling, which was calculated again with the walls' scattering added to the modes' widths. The values by axis within one grain include tunnelling.", "Tunnelling isn't calculated again for the mean values without four-phonon scattering and with one isotope of each element, but is held at 0.48 W/(m K).", "By the fitted force constants, the lowest optical mode at Γ is 37 cm⁻¹, moving the atoms mostly along a, with 85% of its kinetic energy on Ag and 11% on O; and the lowest mode of the waves that double the cell, at q = (1/2, 1/2, 1/2), is 32 cm⁻¹, with 62% of its kinetic energy on Ag, 18% on Ge and 16% on O. Under 40 cm⁻¹ the fit can be off by tens of cm⁻¹, and can hide a weak instability. A mode can be low because its atoms are heavy, so these shares needn't show which atom is held most loosely.", "At 300 K its phonons are strongly damped. Heat then also shifts their frequencies, which is left out, and can change the value by a third or more.", "A separate calculation of its harmonic spectrum, by frozen waves, found no imaginary mode at its own wavevectors."]}, "run_times": {"this_property": ["Drawing of randomly displaced supercells: 2 s on 4 vCPUs (Intel Xeon).", "r²SCAN single point, 74 runs: from 8 s (60 atoms, 2×2×2 k-mesh) to 37 s (100 atoms, 12 k-points) on 16 vCPUs (AMD EPYC), summing to 21 min.", "r²SCAN DFPT permittivity and Born charges with their ground state (20 atoms, 60 k-points, further k-points of its own for the field's response): 46 s on 16 vCPUs (AMD EPYC).", "phono3py and FourPhonon, phonon Boltzmann transport with three-phonon scattering and randomly sampled four-phonon processes, after a fit of force constants to given forces (20 atoms, 450 three-phonon q-points): 13 min on 16 vCPUs (AMD EPYC).", "Together these used 9.2 vCPU-hours."]}}